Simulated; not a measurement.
{"film": "amorphous Ga–Zn oxide (Ga:Zn = 5:1)", "defect": "one added H", "series": "Added H atoms in amorphous Ga–Zn oxide (Ga:Zn = 5:1), from site to site", "method": "Plane-wave PAW DFT in our DFT code, at the one k-point (¼, ¼, ¼) and at the film's own fixed lattice. r²SCAN found the structures, with the middle of a smooth cutoff at 330 eV in the searches and then at 540 eV. HSE06, DD-PBE0 and HISS are single points at those structures, at 510 eV. DD-PBE0 has 1/ε∞ = 0.309 of exact exchange, by the film's calculated ε∞, and HISS is a double range-separated hybrid. An even number of electrons was relaxed without spin, and then tested for a lower magnetic state in r²SCAN, but in the hybrids only at saddles with a narrow gap. \"HSE06, relaxed\" is no single point, but has each structure converged again in HSE06. At each charge DFT relaxed starting structures about the site, and for a full shell that stayed there a learned potential proposed more. The lowest form at the site was taken, which needn't be the lowest in the cell. Where hops were searched, it then settled, step by step, into any lower minimum that it reaches with its electrons kept, either over less than 0.2 eV or, if that minimum is no hop away, by a way no higher than its lowest hop. Values are for the settled form unless they say otherwise. H was searched throughout one sphere, of radius 3.5 Å about an O, so its forms lie at different places. At +1 it's a hydroxyl. At −1 it was searched as H⁻ on metal, and separately as a hydroxyl beside two electrons that metals trap within 4.2 Å of the H, and a level takes the lower of those in each method unless it says otherwise. That second search mostly began by drawing two metals together as the O between them made way. It had no learned potential, hops or settling, so how fast its form arises is unknown, and charge 0 wasn't started from it. A formation energy has the Fermi level at the conduction edge, counts O from ½O₂ and H from ½H₂ at rest, and has Kumagai and Oba's correction for a charge's images. A level (q/q′) is the Fermi level at which those charges tie. Levels are counted from the same method's conduction edge in the perfect cell, with its atoms at rest, so a negative one is in the gap and a positive one in the band. That edge is at Γ, from a 2×2×2 mesh. Electrons that spread over more than a quarter of the atoms are the band's, and give no value. Atoms' shares and charges, lengths and harmonic wavenumbers are r²SCAN's. A free energy adds the ideal gas and three modes for each atom that comes or goes, and no other change in the film's vibrations or edges. To see whether the glass itself had relaxed, each full shell's form was undone, with any missing O put back in the best of up to 25 holes. A form one hop away wasn't, and may include such a gain. It's the end of one of the lowest few hops, and others may end lower. In, Ga and Zn count as bonded to O within 2.65, 2.35 and 2.5 Å, and to H within 2.45, 2.2 and 2.25. A bond to O is broken or made if it passes that by 0.15 Å on both sides. Coordinates are in Å from the O, the vacant site, the H or the middle of two H.", "film's_making": "The film is modelled by 8 cubic, periodic and stoichiometric cells of 174 atoms, with no surface and no hydrogen of their own. A learned potential cooled each from a melt, at 10 K/ps from 1,900 to 700 K, at no pressure. r²SCAN relaxed the cells to zero pressure, though a cube keeps a shear stress of about 1 GPa, and aged them: it put a vacancy (neutral, and +2) or a proton at each O, or a hydride beside each metal atom, relaxed, undid that and relaxed again, and kept any form that was over 0.04 eV lower with no O–O or metal–metal bond. A wider search can still find lower ones. A sputtered or ALD film isn't made so, and its structure may differ.", "known_errors": "At 34 sites r²SCAN's search was repeated with twice the effort and another seed. Of their 60 forms, 49 kept their energy within 0.05 eV. Seven came out lower, by up to 0.4 eV (about 30% of r²SCAN's gap), and four higher, by up to 0.75. Forms in five compositions were relaxed again in cells eight times as large, in r²SCAN at the lower cutoff and with no new search. Some bare vacancies then gave their electrons to the band, and fell by 0.4 to 1.5 eV (30% of r²SCAN's gap or more), so the small cell can hold forms that a film wouldn't. They were all three neutral ones whose filled level lay within 0.3 eV of the conduction edge, three of 13 from there to 0.7, and seven of nine at +1 within 0.6, but none of 13 deeper forms. With electrons kept at the defect, 39 levels moved by 0.05 eV (root mean square; 4% of that gap), and 81 formation energies by 0.06, but 20 others, in which more than five atoms move over 0.5 Å, by 0.18 (15%). At the same structures, 16 r²SCAN levels differed in VASP by 0.04 eV, and 40 formation energies by 0.07 (root mean squares; 3 and 5% of the gap). From each method's conduction edge, 29 levels lay on average 0.57 eV higher in r²SCAN than in the RPA with G₀W₀'s edge, and 0.40 higher in HSE06 (19 and 14% of G₀W₀'s gap). DD-PBE0's and HISS's differed from the RPA's by 2 and 5% of it (root mean squares), though their gaps are 17% wider. Those tests were made before the hydroxyl was searched at −1. With about twice the starts its energy stayed within 0.05 eV at 17 of 24 sites, fell at six, by up to 0.3 eV (about 25% of r²SCAN's gap), and rose at one, by 0.4. A site then also starts from the whole cell's other minima, which lowered about one in eight, by a median of 0.3 eV and up to 1.2. Others may be missed by as much. In cells eight times as large, 20 forms with two electrons trapped beside one H were relaxed again too. Five of the nine whose filled level lay over r²SCAN's conduction edge or within 0.3 eV of it gave them to the band, but none of 11 deeper ones. With their electrons kept, their levels moved by 0.05 eV (root mean square; 3% of r²SCAN's gap). With the hydroxyl, 13 r²SCAN levels differed in VASP by 0.02 eV (2% of the gap), and 11 lay on average 0.57 eV over the RPA's, HSE06's 0.36 over, DD-PBE0's 0.04 under and HISS's 0.06 over (19, 12, 1 and 2% of G₀W₀'s gap). The correction for images puts its whole charge at the H, which by a model of two point charges lowers its level by about 0.02 eV.", "lab_check": "We found no measured thermodynamic level or formation energy of this defect in an amorphous film, so those and their trends with composition are unchecked. r²SCAN and HSE06 make H a shallow donor in crystalline ZnO, In₂O₃ and β-Ga₂O₃, as H or muonium is observed to be, while DD-PBE0 and HISS put its (+1/−1) level 0.3 eV under β-Ga₂O₃'s conduction edge. In dense amorphous InGaZnO₄ each method makes the lowest H⁺ stabler than the lowest H⁻ up to the conduction edge, in all eight cells, and in HSE06 no neutral atom was stable at any of 58 sites, as measured carriers and muons imply. A hydroxyl beside two trapped electrons, which was searched after that check, is stabler than the cell's lowest H⁺ at the edge in one of them in DD-PBE0 and HISS, and in none in r²SCAN or HSE06. With no bar set, H⁻'s filled level there (at the 50 or so sites where it stood out from the valence band) was on average 27% shallower in HSE06 than a measured state that grows with H but may be OH's, and 3 to 6% deeper in HISS and DD-PBE0. Five of hydrogen's harmonic wavenumbers in crystalline ZnO and In₂O₃ were 5.3% from measured ones in r²SCAN (root mean square, with the stretches' anharmonicity taken out), which just misses our bar of 5%. HSE06's gap of amorphous InGaZnO₄ is 21% under measured ones, and DD-PBE0's and HISS's are 8 to 9% over.", "cell": {"atoms": "Ga60 Zn12 O102", "side_Å": 12.83, "film's_density_g/cm³": 5.2}, "site": "cell 3, site 92, an O that was chosen at random, apart from its cell's others", "cell's_gap_eV": {"r²SCAN": 2.12, "HSE06": 3.35, "DD-PBE0": 4.66, "HISS": 4.3, "HSE06, relaxed": 3.4}, "calculated_static_permittivity_in_the_correction": 11.0, "charges": [{"charge": "+1", "starting_structures": "57, of which 15 went to another place or bonding", "hydrogen_is": "a hydroxyl", "hydrogen": [{"nearest_O_Å": 0.968, "next_O_Å": 2.68, "between_those_O_Å": 3.4, "nearest_O's_metals": "Ga at 1.89 Å (4 O), Ga at 1.94 Å (4 O)", "Bader_charge_e": 0.63}], "from_the_chosen_site_Å": 3.14, "film's_change": {"furthest_move": "O by 0.29 Å"}, "atoms_within_3.5_Å_xyz": "H 0.00 0.00 0.00; O 0.30 0.27 0.88; Ga 2.12 0.14 1.37; Ga -0.85 0.23 2.45; O 1.35 -0.50 -2.26; O -0.24 1.94 -2.10; O -1.11 2.81 0.44; Ga 1.47 1.29 -2.36; O -0.22 -2.63 -1.62; O -2.92 -1.36 -0.42; O 1.93 2.49 -0.98; Ga 0.20 3.33 -0.81; O -1.66 -0.25 -3.02; O 2.99 -1.43 1.10", "H's_wavenumbers_cm⁻¹": [3726, 973, 492], "formation_energy_eV": {"r²SCAN": -0.2, "HSE06": 0.05, "DD-PBE0": 0.56, "HISS": 0.33, "HSE06, relaxed": 0.07}, "of_which_the_images'_correction_in_r²SCAN_eV": 0.16, "to_add_for_a_free_energy_eV": {"for its H, against 0.05 bar of H₂": {"100 °C": 0.43, "250 °C": 0.55}}}, {"charge": "0", "searched_without": "any start from the hydroxyl beside trapped electrons, which with one electron may be a form too, and the lowest", "starting_structures": "2, of which 2 gave electrons to the conduction band", "no_form": "r²SCAN found none here, and the hybrids weren't tried."}, {"charge": "−1", "searched_as": "H⁻ on metal", "starting_structures": "45, of which 10 went to another place or bonding", "hydrogen_is": "H on metal", "hydrogen": [{"nearest_O_Å": 2.376, "its_metals": "Ga at 1.63 Å (4 O), Ga at 1.65 Å (4 O)", "Bader_charge_e": -0.46}], "from_the_chosen_site_Å": 2.48, "film's_change": {"furthest_move": "O by 1.60 Å", "move_over_0.5_Å": "4 O and 1 Zn", "bonds_broken": "2 Ga–O", "bonds_made": "1 Zn–O"}, "atoms_within_3.5_Å_xyz": "H 0.00 0.00 0.00; Ga 1.12 0.90 0.79; Ga -1.05 -1.02 -0.75; O -0.36 2.13 0.99; O -1.47 -1.43 1.20; O 0.24 -1.47 -1.97; O 1.43 1.78 -1.07; O 1.08 -0.44 2.27; O 2.63 -0.69 -0.28; O -2.48 0.10 -1.32; Ga -0.68 -0.71 2.71; Ga 1.78 -2.09 -1.27; Ga 2.84 0.70 -1.47; O 2.81 1.56 1.35", "H's_wavenumbers_cm⁻¹": [2082, 802, 649], "highest_filled_Kohn–Sham_level_with_over_8%_on_H,_where_near_or_over_the_valence_edge_eV": {"r²SCAN": -1.8, "HSE06": -2.84, "DD-PBE0": -4.11, "HISS": -3.75, "HSE06, relaxed": -2.87}, "formation_energy_eV": {"r²SCAN": 0.66, "HSE06": 0.43, "DD-PBE0": -0.11, "HISS": 0.07, "HSE06, relaxed": 0.41}, "of_which_the_images'_correction_in_r²SCAN_eV": 0.1, "to_add_for_a_free_energy_eV": {"for its H, against 0.05 bar of H₂": {"100 °C": 0.33}}}, {"charge": "−1", "searched_as": "a hydroxyl beside two trapped electrons", "starting_structures": "86, of which 5 gave electrons to the conduction band, 12 went to another place or bonding and 2 trapped their charge elsewhere in the film", "hydrogen_is": "a hydroxyl", "hydrogen": [{"nearest_O_Å": 0.99, "next_O_Å": 2.52, "between_those_O_Å": 2.68, "nearest_O's_metals": "Ga at 1.88 Å (5 O), Ga at 2.09 Å (5 O)", "Bader_charge_e": 0.53}], "trapped_electrons": {"of_the_highest_filled_level": "Ga with 3 O has 22% (and gains 0.79 e), Zn with 3 O has 15% (and gains 0.34 e)", "closest_of_those_metals": "Ga–Zn at 2.54 Å, against 2.98 in the perfect film"}, "from_the_chosen_site_Å": 3.22, "film's_change": {"furthest_move": "O by 1.59 Å", "move_over_0.5_Å": "5 O and 1 Zn", "bonds_broken": "3 Ga–O and 1 Zn–O", "bonds_made": "2 Ga–O and 1 Zn–O"}, "atoms_within_3.5_Å_xyz": "H 0.00 0.00 0.00; O 0.26 -0.94 0.18; Zn -1.31 0.96 1.61; Ga 0.25 2.32 0.14; Ga 2.13 -1.01 0.37; O 2.06 0.24 -1.43; Ga -0.55 -2.47 -0.99; O -1.93 -1.37 -1.68; O -1.04 -0.68 2.78; Ga -0.04 -2.10 2.21; O -2.90 1.20 0.41; Ga -3.13 -0.28 -0.68; O -0.26 1.95 -2.58; O 1.69 2.42 1.36; O -0.86 -3.05 0.83; Ga 1.20 0.89 -2.95; O 1.79 -2.16 1.85; O 0.88 -2.66 -2.07", "H's_wavenumbers_cm⁻¹": [3157, 1009, 669], "trapped_electrons'_Kohn–Sham_level_eV": {"r²SCAN": -0.79, "HSE06": -1.48, "DD-PBE0": -2.6, "HISS": -2.04, "HSE06, relaxed": -1.48}, "formation_energy_eV": {"r²SCAN": 0.59, "HSE06": 0.32, "DD-PBE0": -0.19, "HISS": 0.09, "HSE06, relaxed": 0.3}, "of_which_the_images'_correction_in_r²SCAN_eV": 0.08, "relaxed_at_+1,_in_r²SCAN_at_the_lower_cutoff": {"over_the_form_given_at_+1_eV": 0.1, "film's_furthest_atom_from_its_first_place_Å": 1.73}}], "level_(+1/−1)_from_the_conduction_edge_eV": {"r²SCAN": 0.4, "HSE06": 0.14, "DD-PBE0": -0.37, "HISS": -0.13, "HSE06, relaxed": 0.11}, "that_level_with_each_form_at_−1_eV": {"searched as H⁻ on metal": {"r²SCAN": 0.43, "HSE06": 0.19, "DD-PBE0": -0.33, "HISS": -0.13, "HSE06, relaxed": 0.17}, "searched as a hydroxyl beside two trapped electrons": {"r²SCAN": 0.4, "HSE06": 0.14, "DD-PBE0": -0.37, "HISS": -0.12, "HSE06, relaxed": 0.11}}, "stable_charge_at_the_conduction_edge,_before_any_hop": {"r²SCAN": "+1", "HSE06": "+1", "DD-PBE0": "−1", "HISS": "−1", "HSE06, relaxed": "+1"}, "those_methods_agree_on_it": false, "notes": ["In the second form at −1, the film doesn't go back once the defect is undone, but in r²SCAN stays 0.44 eV over where it began."], "note_on_the_runs": "A run of rough relaxations has up to four, with the time of all and the steps of the longest.", "run_times": ["rough r²SCAN relaxations of a search, in our DFT code, 30 runs (174 to 175 atoms): 55 to 1,463 s each on 4 vCPUs (AMD EPYC, Intel Xeon).", "relaxations with a learned potential, and not DFT, 2 runs (175 atoms): 7 s each on one shared H100.", "r²SCAN relaxation and single point, in our DFT code, 5 runs (174 to 175 atoms): 12 to 13 s each on one H100.", "single points in HSE06, DD-PBE0, HISS, with the search for lower states, in our DFT code, 4 runs (174 to 175 atoms): 38 to 65 s each on one H100.", "HSE06 relaxation and single point, in our DFT code, 4 runs (174 to 175 atoms): 20 to 26 s each on one H100.", "r²SCAN force constants by finite differences, in our DFT code, 3 runs (175 atoms): 361 to 825 s each on 8 vCPUs (AMD EPYC 9755).", "rough r²SCAN relaxations of a search, in our DFT code, 26 runs (174 to 175 atoms): 9 to 45 s each on one H100.", "the molecule H₂ in each method, in our DFT code (2 atoms): 41 s on one H200.", "r²SCAN relaxation and single point, in our DFT code (174 atoms): 388 s on 8 vCPUs (Intel Xeon).", "single points in r²SCAN, HSE06, DD-PBE0, HISS, with the search for lower states, in our DFT code (174 atoms): 124 s on one H100.", "single points in HSE06, with the search for lower states, in our DFT code (174 atoms): 39 s on one H100."]}